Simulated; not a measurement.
{"formula": "LaBiTe", "space_group": "Pnma", "property": "electric field gradients and quadrupole couplings", "method": {"name": "r²SCAN+rVV10", "program": "dft", "known_error": "In our tests on 74 crystals, 83 quadrupole couplings of various elements lay typically 10% from the measured ones, and within 25% four times in five, though small ones can be far off."}, "notes": ["The gradients are for atoms at rest. Vzz is the tensor's principal value of largest size. A coupling is the size of eQVzz/h, for the isotope's tabulated quadrupole moment Q (Stone, IAEA, INDC(NDS)-0833, 2021, and for Bi arXiv:2503.19488). The gradients are calculated with harder PAW data than usual, which can change the gradients at elements other than Bi by about a tenth.", "Spin–orbit coupling is left out, which can move the gradients at and beside Bi and Te. In our tests it moved some heavy elements' by next to nothing, and Bi's in Bi₂Se₃ by over half.", "The remaining notes are on the crystal's structure and ground state.", "The ground state's two gaps alone don't show whether spin–orbit coupling has inverted the bands.", "Without spin–orbit coupling, the gap in r²SCAN+rVV10 of a compound of Pb, Bi or Po can be far wider than the real one, as it is in PbTe and Bi₂Te₃.", "With spin–orbit coupling a gap in r²SCAN+rVV10 is usually too narrow, unless the bands are inverted, so it needn't be nearer the real one than the gap without."], "caution": "Some of these results are doubtful; see the notes after them.", "values": {"sites": {"La": {"Vzz_1e21_V_per_m2": 3.07, "asymmetry": 0.87, "isotope": "139La", "quadrupole_coupling_size_MHz": 15.3, "highest_NQR_line_MHz": 3.01}, "Bi": {"Vzz_1e21_V_per_m2": -92.8, "asymmetry": 0.08, "Vzz_axis": "at 89° to its shortest bond (to Bi)", "isotope": "209Bi", "quadrupole_coupling_size_MHz": 947, "highest_NQR_line_MHz": 158}, "Te": {"Vzz_1e21_V_per_m2": -2.73, "asymmetry": 0.55}}}, "structure": {"cell": {"a": 8.122, "b": 4.439, "c": 10.893}, "sites": [["La", "4c", 0.2124, 0.25, 0.1555], ["Bi", "4c", 0.1119, 0.25, 0.4554], ["Te", "4c", 0.0871, 0.25, 0.8405]], "relaxed_in": "r²SCAN+rVV10", "starting_structure": "a guess, made by putting other elements into a known structure and scaling its cell"}, "ground_state": {"method": "r²SCAN+rVV10", "program": "dft", "energy_above_hull_meV_per_atom": 45, "magnetic_order": "none"}, "notes_on_the_results": {"notes": ["Among the atoms of Bi, Vzz lies along 2 different directions.", "By Löwdin's projections, Bi's p orbital along the axis of Vzz holds 1.38 electrons, and the two across it 0.97 each on average. These counts move charge from anions to cations, so they compare only between sites with like neighbours, and to about 0.03 electron. In our tests such counts followed large changes of a gradient, but not always those of about 10%.", "Where the asymmetry is near 1, Vzz's sign and axis say little.", "The remaining notes are on the crystal's structure and ground state.", "The crystal lies 45 meV per atom above another structure of this formula, one built by analogy with a form of LaSbTe, in space group P4/nmm."]}, "run_times": {"this_property": ["r²SCAN+rVV10 single point with electric field gradients (12 atoms, 108 k-points, 800 eV cutoff): 2.6 min on 4 vCPUs (Intel Xeon).", "r²SCAN+rVV10 single point (12 atoms, 108 k-points): 65 s on 4 vCPUs (Intel Xeon).", "Together these used 15 vCPU-minutes."]}}